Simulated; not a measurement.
{"series": "the passivants of one O vacancy (at O187, a vacancy of O) in a stack of Al₂O₃ on GaN(0001), by the passivant", "what_changes": "the passivant", "about": "These values are gathered from the members' own records, and the series may have further members that aren't given here. A pair of members is compared in the methods that have both. The methods disagree on it if two put it in opposite orders, each by more than any stated margin, and it's otherwise too close to tell if one is within that margin. Signs are counted likewise. A percentage is null where the mean size is within the margin. Agreement between methods doesn't show that they're right.", "quantities": [{"quantity": "the binding energy against the free atoms or radicals, in eV, with the Fermi level at mid-gap in GaN", "methods_and_checks": ["Plane-wave PAW DFT, with waves that fade out about a cutoff of 510 eV and end at 561, the one k-point (¼, ¼, ¼) and 0.01 eV of Gaussian smearing. The meta-GGA r²SCAN and the screened hybrid HSE06 each relaxed all the atoms, at a fixed lattice. The learned potential PET-MAD proposed the forms. Each defect is in its lowest held charge, and a group such as OH is whole unless a note says otherwise. A layer's band edges are calculated apart, in the same functional on a k-mesh, and lined up by the potential at its inner atoms. They are the bulk material's, and lack a thin layer's confinement, though a monolayer's are those of the lone sheet. A crystal's have r²SCAN's shift from spin–orbit coupling, which nothing else has, and a glass's lie in the tails of its bands. Against 10 measured activation energies of H₂'s reaction with dangling bonds and of the H's loss, with zero-point terms, HSE06 was 0.35 eV off on average (16% of their size). That missed our marks, but beat predicting no change between like cases. The others' mean misses were: HISS 0.36 eV (17%), r²SCAN 0.39 eV (18%). At the Si and Ge of a channel, its barriers counted from H₂ in the gas were on average 0.33 eV too low (21%), and its energies to free an H atom 0.48 eV too high (18%). Some of the measured barriers count from H₂ dissolved in the oxide, which could move that first error by 0.1 eV (6%) either way. Those are all in Si, SiGe, SiC or SiO₂, and no other material's, passivant's or step's energy was checked. r²SCAN's anharmonic X–H stretches were on average 2.6% from 12 measured ones, some of them on free surfaces. That failed our check, as it did no better between like cases than predicting no change. Against 10 measured levels of dangling bonds at Si and SiC under SiO₂, HSE06 was 0.58 eV off on average (28% of the gap). That failed our check, as it did no better between like cases than predicting no change. On Si its +1/0 levels were on average 0.31 eV too low (28%), and its 0/−1 levels 0.13 eV too high (12%). On SiC those of a C adatom over a second-layer C, which may not be the measured centre, were 2.01 eV too high (62%). On the hollow site, which was tried afterwards, its +1/0 level was 0.43 eV too low (13%), and its 0/−1 level 0.92 eV too high (28%). Against 46 measured levels of main-group defects in bulk crystals, placed in the middle of such stacks' channels, HSE06 gave a value for 43, and was 0.13 eV off on average (7% of the gap). That missed our marks, but beat predicting no change between like cases. Against 24 measured levels of transition metals placed likewise, HSE06 was 0.18 eV off on average (13% of the gap). That passed our check. Against 9 measured levels in insulators, which are less surely assigned, HSE06 gave a value for 7, and was 0.54 eV off on average (8% of the insulator's calculated gap), mostly too low. That missed our marks, but beat predicting no change between like cases. Against 36 measured valence offsets at insulators, HSE06 was 0.73 eV off on average (36% of their size), mostly too low. That missed our marks, but beat predicting no change between like cases. HSE06's isotropic hyperfine couplings were a median of 22% from 9 measured ones. That missed our marks, but beat predicting no change between like cases. For Al₂O₃ on GaN(0001), the HSE06 barrier for holes from GaN into amorphous Al₂O₃, at its (0001) face, is 0.65 eV (60%) under the median of 5 laboratories' measurements, which span 1.4 eV. For Al₂O₃ on GaN(0001), the HSE06 barrier for holes from GaN into amorphous Al₂O₃, at its (000-1) face, is 0.56 eV (28%) under one laboratory's measurement. For Al₂O₃ on GaN(0001), the HSE06 barrier for electrons from GaN into amorphous Al₂O₃, at its (0001) face, is 0.40 eV (18%) under one laboratory's measurement. On Al₂O₃ on GaN(0001): The disorder of so small a cell leaves a built-in field of about 0.9 V/nm in the film, in HSE06, which shifts its levels with depth. The Al₂O₃ has partly ordered, following the crystal, with its O in five planes, so it is no true glass, though its band edges are taken as the glass's."], "members": [{"member": "2 F", "note": "Bare: In HSE06's charge 0, −1 and −2 a neighbouring N has moved into the vacant site and left its own, which makes another defect. So a level between such a charge and another joins two different defects. Bare: In charge +2 the atoms ended in different forms in HSE06 and r²SCAN, so part of their difference is one of structure. ", "HSE06": 10.24, "HISS": 10.72, "r²SCAN": 10.79}, {"member": "2 H", "note": "At mid-gap HSE06 has the charge 0 when bare, and +2 with the passivant. In HSE06's charge +4 the passivant has left the vacancy's neighbours, and bonds only to N11 and O237. The stack's own N11 lies within 1.2 Å of the vacant site, so that charge's energies and levels aren't those of an open vacancy. In HSE06's charge +3 the passivant has left the vacancy's neighbours, and bonds only to N11 and O237. The stack's own N11 lies within 1.2 Å of the vacant site, so that charge's energies and levels aren't those of an open vacancy. In HSE06's charge +2 the passivant has left the vacancy's neighbours, and bonds only to N11 and O185. The stack's own N11 lies within 1.2 Å of the vacant site, so that charge's energies and levels aren't those of an open vacancy. In HSE06's charge +1 the passivant has left the vacancy's neighbours, and bonds only to N11 and O185. The stack's own N11 lies within 1.2 Å of the vacant site, so that charge's energies and levels aren't those of an open vacancy. This site's other passivants may count from the higher form, so their energies needn't compare with these. Bare: In r²SCAN charge +2 lies 0.62 eV lower, by its relaxation alone, once the defect has moved to a site nearby, which isn't counted here. Bare: In HSE06's charge +2, 0, −1 and −2 a neighbouring N has moved into the vacant site and left its own, which makes another defect. So a level between such a charge and another joins two different defects. With the passivant: In HSE06's charge +4, +3, +2 and +1 a neighbouring N has moved into the vacant site and left its own, which makes another defect. So a level between such a charge and another joins two different defects. With the passivant: In charge +4 and +3 the atoms ended in different forms in HSE06 and r²SCAN, so part of their difference is one of structure.", "HSE06": 6.0}, {"member": "F", "note": "At mid-gap HSE06 has the charge 0 when bare, and +1 with the passivant. Bare: In HSE06's charge 0, −1 and −2 a neighbouring N has moved into the vacant site and left its own, which makes another defect. So a level between such a charge and another joins two different defects. Bare: In charge +2 the atoms ended in different forms in HSE06 and r²SCAN, so part of their difference is one of structure. ", "HSE06": 6.71, "HISS": 6.96, "r²SCAN": 6.75}, {"member": "H", "note": "At mid-gap HSE06 has the charge +2 when bare, and +3 with the passivant. In HSE06's charge +3 the passivant has left the vacancy's neighbours, and bonds only to O250. The vacancy has itself moved or spread, so that charge's energies and levels include a rearrangement. In HSE06's charge +2 the passivant has left the vacancy's neighbours, and bonds only to O216. That charge's energies and levels are those of the open vacancy with the passivant beside it. In HSE06's charge +1 the passivant has left the vacancy's neighbours, and bonds only to N11. The stack's own N11 lies within 1.2 Å of the vacant site, so that charge's energies and levels aren't those of an open vacancy. In HSE06's charge 0 the passivant has left the vacancy's neighbours, and bonds only to N11. The stack's own N11 lies within 1.2 Å of the vacant site, so that charge's energies and levels aren't those of an open vacancy. This site's other passivants may count from the higher form, so their energies needn't compare with these. Bare: In HSE06's charge +2 the form given has rebonded, so that the defect left the site at which it was made, or spread into the glass. A level to a charge that stayed includes that rearrangement, which needn't be undone when the carrier returns. Bare: In HSE06's charge 0, −1 and −2 a neighbouring N has moved into the vacant site and left its own, which makes another defect. So a level between such a charge and another joins two different defects. With the passivant: In HSE06's charge +3 the form given has rebonded, so that the defect left the site at which it was made, or spread into the glass. A level to a charge that stayed includes that rearrangement, which needn't be undone when the carrier returns. With the passivant: In HSE06 these atoms have left their sites in the clean stack, by up to 2.8 Å: in charge +2, Al236; in charge +1 and 0, N11; in charge −1, H286. The energies and levels of such a charge include that rearrangement. With the passivant: In charge +2 the atoms ended in different forms in HSE06 and r²SCAN, so part of their difference is one of structure.", "HSE06": 1.68, "HISS": 1.62, "r²SCAN": 1.56}, {"member": "N", "note": "In HSE06's charge +5 the passivant has left the vacancy's neighbours, and bonds only to N11. The vacancy has itself moved or spread, so that charge's energies and levels include a rearrangement, which the bare defect's may lack. In HSE06's charge +4, +3 and +2 the passivated vacancy has moved or spread, by the test that the bare one has. Such a charge's energies and levels include that rearrangement. Bare: In r²SCAN charge +2 lies 0.95 eV lower, by its relaxation alone, once the defect has moved to a site nearby, which isn't counted here. Bare: In HSE06's charge 0, −1 and −2 a neighbouring N has moved into the vacant site and left its own, which makes another defect. So a level between such a charge and another joins two different defects. With the passivant: In HSE06 these atoms have left their sites in the clean stack, by up to 1.6 Å: in charge +5, O216; in charge +4, +3 and +2, N286 and O216. The energies and levels of such a charge include that rearrangement. With the passivant: In HSE06's charge +5, +4 and +3 the stack has rebonded well beyond the defect, and an atom over 5 Å away has moved by over 1 Å. Its energy and levels include that rearrangement. With the passivant: In HSE06's charge +5 and +4 two anions have bonded to each other as N₂: the added N and the nitride's own N11. So those energies and levels include taking an N out of the nitride, and neither is nitrite. ", "HSE06": 5.96, "HISS": 6.08, "r²SCAN": 6.13}]}, {"quantity": "the energy that passivation takes up, in eV, with atoms exchanged with their elements and the Fermi level at mid-gap in GaN", "methods_and_checks": ["Plane-wave PAW DFT, with waves that fade out about a cutoff of 510 eV and end at 561, the one k-point (¼, ¼, ¼) and 0.01 eV of Gaussian smearing. The meta-GGA r²SCAN and the screened hybrid HSE06 each relaxed all the atoms, at a fixed lattice. The learned potential PET-MAD proposed the forms. Each defect is in its lowest held charge, and a group such as OH is whole unless a note says otherwise. A layer's band edges are calculated apart, in the same functional on a k-mesh, and lined up by the potential at its inner atoms. They are the bulk material's, and lack a thin layer's confinement, though a monolayer's are those of the lone sheet. A crystal's have r²SCAN's shift from spin–orbit coupling, which nothing else has, and a glass's lie in the tails of its bands. Against 10 measured activation energies of H₂'s reaction with dangling bonds and of the H's loss, with zero-point terms, HSE06 was 0.35 eV off on average (16% of their size). That missed our marks, but beat predicting no change between like cases. The others' mean misses were: HISS 0.36 eV (17%), r²SCAN 0.39 eV (18%). At the Si and Ge of a channel, its barriers counted from H₂ in the gas were on average 0.33 eV too low (21%), and its energies to free an H atom 0.48 eV too high (18%). Some of the measured barriers count from H₂ dissolved in the oxide, which could move that first error by 0.1 eV (6%) either way. Those are all in Si, SiGe, SiC or SiO₂, and no other material's, passivant's or step's energy was checked. r²SCAN's anharmonic X–H stretches were on average 2.6% from 12 measured ones, some of them on free surfaces. That failed our check, as it did no better between like cases than predicting no change. Against 10 measured levels of dangling bonds at Si and SiC under SiO₂, HSE06 was 0.58 eV off on average (28% of the gap). That failed our check, as it did no better between like cases than predicting no change. On Si its +1/0 levels were on average 0.31 eV too low (28%), and its 0/−1 levels 0.13 eV too high (12%). On SiC those of a C adatom over a second-layer C, which may not be the measured centre, were 2.01 eV too high (62%). On the hollow site, which was tried afterwards, its +1/0 level was 0.43 eV too low (13%), and its 0/−1 level 0.92 eV too high (28%). Against 46 measured levels of main-group defects in bulk crystals, placed in the middle of such stacks' channels, HSE06 gave a value for 43, and was 0.13 eV off on average (7% of the gap). That missed our marks, but beat predicting no change between like cases. Against 24 measured levels of transition metals placed likewise, HSE06 was 0.18 eV off on average (13% of the gap). That passed our check. Against 9 measured levels in insulators, which are less surely assigned, HSE06 gave a value for 7, and was 0.54 eV off on average (8% of the insulator's calculated gap), mostly too low. That missed our marks, but beat predicting no change between like cases. Against 36 measured valence offsets at insulators, HSE06 was 0.73 eV off on average (36% of their size), mostly too low. That missed our marks, but beat predicting no change between like cases. HSE06's isotropic hyperfine couplings were a median of 22% from 9 measured ones. That missed our marks, but beat predicting no change between like cases. For Al₂O₃ on GaN(0001), the HSE06 barrier for holes from GaN into amorphous Al₂O₃, at its (0001) face, is 0.65 eV (60%) under the median of 5 laboratories' measurements, which span 1.4 eV. For Al₂O₃ on GaN(0001), the HSE06 barrier for holes from GaN into amorphous Al₂O₃, at its (000-1) face, is 0.56 eV (28%) under one laboratory's measurement. For Al₂O₃ on GaN(0001), the HSE06 barrier for electrons from GaN into amorphous Al₂O₃, at its (0001) face, is 0.40 eV (18%) under one laboratory's measurement. On Al₂O₃ on GaN(0001): The disorder of so small a cell leaves a built-in field of about 0.9 V/nm in the film, in HSE06, which shifts its levels with depth. The Al₂O₃ has partly ordered, following the crystal, with its O in five planes, so it is no true glass, though its band edges are taken as the glass's."], "members": [{"member": "2 F", "note": "Bare: In HSE06's charge 0, −1 and −2 a neighbouring N has moved into the vacant site and left its own, which makes another defect. So a level between such a charge and another joins two different defects. Bare: In charge +2 the atoms ended in different forms in HSE06 and r²SCAN, so part of their difference is one of structure. ", "HSE06": -8.69, "HISS": -9.43, "r²SCAN": -9.08}, {"member": "2 H", "note": "At mid-gap HSE06 has the charge 0 when bare, and +2 with the passivant. In HSE06's charge +4 the passivant has left the vacancy's neighbours, and bonds only to N11 and O237. The stack's own N11 lies within 1.2 Å of the vacant site, so that charge's energies and levels aren't those of an open vacancy. In HSE06's charge +3 the passivant has left the vacancy's neighbours, and bonds only to N11 and O237. The stack's own N11 lies within 1.2 Å of the vacant site, so that charge's energies and levels aren't those of an open vacancy. In HSE06's charge +2 the passivant has left the vacancy's neighbours, and bonds only to N11 and O185. The stack's own N11 lies within 1.2 Å of the vacant site, so that charge's energies and levels aren't those of an open vacancy. In HSE06's charge +1 the passivant has left the vacancy's neighbours, and bonds only to N11 and O185. The stack's own N11 lies within 1.2 Å of the vacant site, so that charge's energies and levels aren't those of an open vacancy. This site's other passivants may count from the higher form, so their energies needn't compare with these. Bare: In r²SCAN charge +2 lies 0.62 eV lower, by its relaxation alone, once the defect has moved to a site nearby, which isn't counted here. Bare: In HSE06's charge +2, 0, −1 and −2 a neighbouring N has moved into the vacant site and left its own, which makes another defect. So a level between such a charge and another joins two different defects. With the passivant: In HSE06's charge +4, +3, +2 and +1 a neighbouring N has moved into the vacant site and left its own, which makes another defect. So a level between such a charge and another joins two different defects. With the passivant: In charge +4 and +3 the atoms ended in different forms in HSE06 and r²SCAN, so part of their difference is one of structure."}, {"member": "F", "note": "At mid-gap HSE06 has the charge 0 when bare, and +1 with the passivant. Bare: In HSE06's charge 0, −1 and −2 a neighbouring N has moved into the vacant site and left its own, which makes another defect. So a level between such a charge and another joins two different defects. Bare: In charge +2 the atoms ended in different forms in HSE06 and r²SCAN, so part of their difference is one of structure. ", "HSE06": -5.94, "HISS": -6.31, "r²SCAN": -5.9}, {"member": "H", "note": "At mid-gap HSE06 has the charge +2 when bare, and +3 with the passivant. In HSE06's charge +3 the passivant has left the vacancy's neighbours, and bonds only to O250. The vacancy has itself moved or spread, so that charge's energies and levels include a rearrangement. In HSE06's charge +2 the passivant has left the vacancy's neighbours, and bonds only to O216. That charge's energies and levels are those of the open vacancy with the passivant beside it. In HSE06's charge +1 the passivant has left the vacancy's neighbours, and bonds only to N11. The stack's own N11 lies within 1.2 Å of the vacant site, so that charge's energies and levels aren't those of an open vacancy. In HSE06's charge 0 the passivant has left the vacancy's neighbours, and bonds only to N11. The stack's own N11 lies within 1.2 Å of the vacant site, so that charge's energies and levels aren't those of an open vacancy. This site's other passivants may count from the higher form, so their energies needn't compare with these. Bare: In HSE06's charge +2 the form given has rebonded, so that the defect left the site at which it was made, or spread into the glass. A level to a charge that stayed includes that rearrangement, which needn't be undone when the carrier returns. Bare: In HSE06's charge 0, −1 and −2 a neighbouring N has moved into the vacant site and left its own, which makes another defect. So a level between such a charge and another joins two different defects. With the passivant: In HSE06's charge +3 the form given has rebonded, so that the defect left the site at which it was made, or spread into the glass. A level to a charge that stayed includes that rearrangement, which needn't be undone when the carrier returns. With the passivant: In HSE06 these atoms have left their sites in the clean stack, by up to 2.8 Å: in charge +2, Al236; in charge +1 and 0, N11; in charge −1, H286. The energies and levels of such a charge include that rearrangement. With the passivant: In charge +2 the atoms ended in different forms in HSE06 and r²SCAN, so part of their difference is one of structure."}, {"member": "N", "note": "In HSE06's charge +5 the passivant has left the vacancy's neighbours, and bonds only to N11. The vacancy has itself moved or spread, so that charge's energies and levels include a rearrangement, which the bare defect's may lack. In HSE06's charge +4, +3 and +2 the passivated vacancy has moved or spread, by the test that the bare one has. Such a charge's energies and levels include that rearrangement. Bare: In r²SCAN charge +2 lies 0.95 eV lower, by its relaxation alone, once the defect has moved to a site nearby, which isn't counted here. Bare: In HSE06's charge 0, −1 and −2 a neighbouring N has moved into the vacant site and left its own, which makes another defect. So a level between such a charge and another joins two different defects. With the passivant: In HSE06 these atoms have left their sites in the clean stack, by up to 1.6 Å: in charge +5, O216; in charge +4, +3 and +2, N286 and O216. The energies and levels of such a charge include that rearrangement. With the passivant: In HSE06's charge +5, +4 and +3 the stack has rebonded well beyond the defect, and an atom over 5 Å away has moved by over 1 Å. Its energy and levels include that rearrangement. With the passivant: In HSE06's charge +5 and +4 two anions have bonded to each other as N₂: the added N and the nitride's own N11. So those energies and levels include taking an N out of the nitride, and neither is nitrite. ", "HISS": -1.39, "r²SCAN": -1.34}]}, {"quantity": "the level +4/+3 with the passivant, in eV over the valence edge of GaN", "methods_and_checks": ["Plane-wave PAW DFT, with waves that fade out about a cutoff of 510 eV and end at 561, the one k-point (¼, ¼, ¼) and 0.01 eV of Gaussian smearing. The meta-GGA r²SCAN and the screened hybrid HSE06 each relaxed all the atoms, at a fixed lattice. The learned potential PET-MAD proposed the forms. Each defect is in its lowest held charge, and a group such as OH is whole unless a note says otherwise. A layer's band edges are calculated apart, in the same functional on a k-mesh, and lined up by the potential at its inner atoms. They are the bulk material's, and lack a thin layer's confinement, though a monolayer's are those of the lone sheet. A crystal's have r²SCAN's shift from spin–orbit coupling, which nothing else has, and a glass's lie in the tails of its bands. Against 10 measured activation energies of H₂'s reaction with dangling bonds and of the H's loss, with zero-point terms, HSE06 was 0.35 eV off on average (16% of their size). That missed our marks, but beat predicting no change between like cases. The others' mean misses were: HISS 0.36 eV (17%), r²SCAN 0.39 eV (18%). At the Si and Ge of a channel, its barriers counted from H₂ in the gas were on average 0.33 eV too low (21%), and its energies to free an H atom 0.48 eV too high (18%). Some of the measured barriers count from H₂ dissolved in the oxide, which could move that first error by 0.1 eV (6%) either way. Those are all in Si, SiGe, SiC or SiO₂, and no other material's, passivant's or step's energy was checked. r²SCAN's anharmonic X–H stretches were on average 2.6% from 12 measured ones, some of them on free surfaces. That failed our check, as it did no better between like cases than predicting no change. Against 10 measured levels of dangling bonds at Si and SiC under SiO₂, HSE06 was 0.58 eV off on average (28% of the gap). That failed our check, as it did no better between like cases than predicting no change. On Si its +1/0 levels were on average 0.31 eV too low (28%), and its 0/−1 levels 0.13 eV too high (12%). On SiC those of a C adatom over a second-layer C, which may not be the measured centre, were 2.01 eV too high (62%). On the hollow site, which was tried afterwards, its +1/0 level was 0.43 eV too low (13%), and its 0/−1 level 0.92 eV too high (28%). Against 46 measured levels of main-group defects in bulk crystals, placed in the middle of such stacks' channels, HSE06 gave a value for 43, and was 0.13 eV off on average (7% of the gap). That missed our marks, but beat predicting no change between like cases. Against 24 measured levels of transition metals placed likewise, HSE06 was 0.18 eV off on average (13% of the gap). That passed our check. Against 9 measured levels in insulators, which are less surely assigned, HSE06 gave a value for 7, and was 0.54 eV off on average (8% of the insulator's calculated gap), mostly too low. That missed our marks, but beat predicting no change between like cases. Against 36 measured valence offsets at insulators, HSE06 was 0.73 eV off on average (36% of their size), mostly too low. That missed our marks, but beat predicting no change between like cases. HSE06's isotropic hyperfine couplings were a median of 22% from 9 measured ones. That missed our marks, but beat predicting no change between like cases. For Al₂O₃ on GaN(0001), the HSE06 barrier for holes from GaN into amorphous Al₂O₃, at its (0001) face, is 0.65 eV (60%) under the median of 5 laboratories' measurements, which span 1.4 eV. For Al₂O₃ on GaN(0001), the HSE06 barrier for holes from GaN into amorphous Al₂O₃, at its (000-1) face, is 0.56 eV (28%) under one laboratory's measurement. For Al₂O₃ on GaN(0001), the HSE06 barrier for electrons from GaN into amorphous Al₂O₃, at its (0001) face, is 0.40 eV (18%) under one laboratory's measurement. On Al₂O₃ on GaN(0001): The disorder of so small a cell leaves a built-in field of about 0.9 V/nm in the film, in HSE06, which shifts its levels with depth. The Al₂O₃ has partly ordered, following the crystal, with its O in five planes, so it is no true glass, though its band edges are taken as the glass's."], "members": [{"member": "2 H", "note": "In HSE06's charge +4 the passivant has left the vacancy's neighbours, and bonds only to N11 and O237. The stack's own N11 lies within 1.2 Å of the vacant site, so that charge's energies and levels aren't those of an open vacancy. In HSE06's charge +3 the passivant has left the vacancy's neighbours, and bonds only to N11 and O237. The stack's own N11 lies within 1.2 Å of the vacant site, so that charge's energies and levels aren't those of an open vacancy. In HSE06's charge +2 the passivant has left the vacancy's neighbours, and bonds only to N11 and O185. The stack's own N11 lies within 1.2 Å of the vacant site, so that charge's energies and levels aren't those of an open vacancy. In HSE06's charge +1 the passivant has left the vacancy's neighbours, and bonds only to N11 and O185. The stack's own N11 lies within 1.2 Å of the vacant site, so that charge's energies and levels aren't those of an open vacancy. This site's other passivants may count from the higher form, so their energies needn't compare with these. Bare: In r²SCAN charge +2 lies 0.62 eV lower, by its relaxation alone, once the defect has moved to a site nearby, which isn't counted here. Bare: In HSE06's charge +2, 0, −1 and −2 a neighbouring N has moved into the vacant site and left its own, which makes another defect. So a level between such a charge and another joins two different defects. With the passivant: In HSE06's charge +4, +3, +2 and +1 a neighbouring N has moved into the vacant site and left its own, which makes another defect. So a level between such a charge and another joins two different defects. With the passivant: In charge +4 and +3 the atoms ended in different forms in HSE06 and r²SCAN, so part of their difference is one of structure.", "r²SCAN": 0.08}, {"member": "N", "note": "In HSE06's charge +5 the passivant has left the vacancy's neighbours, and bonds only to N11. The vacancy has itself moved or spread, so that charge's energies and levels include a rearrangement, which the bare defect's may lack. In HSE06's charge +4, +3 and +2 the passivated vacancy has moved or spread, by the test that the bare one has. Such a charge's energies and levels include that rearrangement. Bare: In r²SCAN charge +2 lies 0.95 eV lower, by its relaxation alone, once the defect has moved to a site nearby, which isn't counted here. Bare: In HSE06's charge 0, −1 and −2 a neighbouring N has moved into the vacant site and left its own, which makes another defect. So a level between such a charge and another joins two different defects. With the passivant: In HSE06 these atoms have left their sites in the clean stack, by up to 1.6 Å: in charge +5, O216; in charge +4, +3 and +2, N286 and O216. The energies and levels of such a charge include that rearrangement. With the passivant: In HSE06's charge +5, +4 and +3 the stack has rebonded well beyond the defect, and an atom over 5 Å away has moved by over 1 Å. Its energy and levels include that rearrangement. With the passivant: In HSE06's charge +5 and +4 two anions have bonded to each other as N₂: the added N and the nitride's own N11. So those energies and levels include taking an N out of the nitride, and neither is nitrite. ", "HSE06": 0.23, "HISS": 0.69, "TASK": -0.31}]}, {"quantity": "the level +3/+2 with the passivant, in eV over the valence edge of GaN", "methods_and_checks": ["Plane-wave PAW DFT, with waves that fade out about a cutoff of 510 eV and end at 561, the one k-point (¼, ¼, ¼) and 0.01 eV of Gaussian smearing. The meta-GGA r²SCAN and the screened hybrid HSE06 each relaxed all the atoms, at a fixed lattice. The learned potential PET-MAD proposed the forms. Each defect is in its lowest held charge, and a group such as OH is whole unless a note says otherwise. A layer's band edges are calculated apart, in the same functional on a k-mesh, and lined up by the potential at its inner atoms. They are the bulk material's, and lack a thin layer's confinement, though a monolayer's are those of the lone sheet. A crystal's have r²SCAN's shift from spin–orbit coupling, which nothing else has, and a glass's lie in the tails of its bands. Against 10 measured activation energies of H₂'s reaction with dangling bonds and of the H's loss, with zero-point terms, HSE06 was 0.35 eV off on average (16% of their size). That missed our marks, but beat predicting no change between like cases. The others' mean misses were: HISS 0.36 eV (17%), r²SCAN 0.39 eV (18%). At the Si and Ge of a channel, its barriers counted from H₂ in the gas were on average 0.33 eV too low (21%), and its energies to free an H atom 0.48 eV too high (18%). Some of the measured barriers count from H₂ dissolved in the oxide, which could move that first error by 0.1 eV (6%) either way. Those are all in Si, SiGe, SiC or SiO₂, and no other material's, passivant's or step's energy was checked. r²SCAN's anharmonic X–H stretches were on average 2.6% from 12 measured ones, some of them on free surfaces. That failed our check, as it did no better between like cases than predicting no change. Against 10 measured levels of dangling bonds at Si and SiC under SiO₂, HSE06 was 0.58 eV off on average (28% of the gap). That failed our check, as it did no better between like cases than predicting no change. On Si its +1/0 levels were on average 0.31 eV too low (28%), and its 0/−1 levels 0.13 eV too high (12%). On SiC those of a C adatom over a second-layer C, which may not be the measured centre, were 2.01 eV too high (62%). On the hollow site, which was tried afterwards, its +1/0 level was 0.43 eV too low (13%), and its 0/−1 level 0.92 eV too high (28%). Against 46 measured levels of main-group defects in bulk crystals, placed in the middle of such stacks' channels, HSE06 gave a value for 43, and was 0.13 eV off on average (7% of the gap). That missed our marks, but beat predicting no change between like cases. Against 24 measured levels of transition metals placed likewise, HSE06 was 0.18 eV off on average (13% of the gap). That passed our check. Against 9 measured levels in insulators, which are less surely assigned, HSE06 gave a value for 7, and was 0.54 eV off on average (8% of the insulator's calculated gap), mostly too low. That missed our marks, but beat predicting no change between like cases. Against 36 measured valence offsets at insulators, HSE06 was 0.73 eV off on average (36% of their size), mostly too low. That missed our marks, but beat predicting no change between like cases. HSE06's isotropic hyperfine couplings were a median of 22% from 9 measured ones. That missed our marks, but beat predicting no change between like cases. For Al₂O₃ on GaN(0001), the HSE06 barrier for holes from GaN into amorphous Al₂O₃, at its (0001) face, is 0.65 eV (60%) under the median of 5 laboratories' measurements, which span 1.4 eV. For Al₂O₃ on GaN(0001), the HSE06 barrier for holes from GaN into amorphous Al₂O₃, at its (000-1) face, is 0.56 eV (28%) under one laboratory's measurement. For Al₂O₃ on GaN(0001), the HSE06 barrier for electrons from GaN into amorphous Al₂O₃, at its (0001) face, is 0.40 eV (18%) under one laboratory's measurement. On Al₂O₃ on GaN(0001): The disorder of so small a cell leaves a built-in field of about 0.9 V/nm in the film, in HSE06, which shifts its levels with depth. The Al₂O₃ has partly ordered, following the crystal, with its O in five planes, so it is no true glass, though its band edges are taken as the glass's."], "members": [{"member": "2 H", "note": "In HSE06's charge +4 the passivant has left the vacancy's neighbours, and bonds only to N11 and O237. The stack's own N11 lies within 1.2 Å of the vacant site, so that charge's energies and levels aren't those of an open vacancy. In HSE06's charge +3 the passivant has left the vacancy's neighbours, and bonds only to N11 and O237. The stack's own N11 lies within 1.2 Å of the vacant site, so that charge's energies and levels aren't those of an open vacancy. In HSE06's charge +2 the passivant has left the vacancy's neighbours, and bonds only to N11 and O185. The stack's own N11 lies within 1.2 Å of the vacant site, so that charge's energies and levels aren't those of an open vacancy. In HSE06's charge +1 the passivant has left the vacancy's neighbours, and bonds only to N11 and O185. The stack's own N11 lies within 1.2 Å of the vacant site, so that charge's energies and levels aren't those of an open vacancy. This site's other passivants may count from the higher form, so their energies needn't compare with these. Bare: In r²SCAN charge +2 lies 0.62 eV lower, by its relaxation alone, once the defect has moved to a site nearby, which isn't counted here. Bare: In HSE06's charge +2, 0, −1 and −2 a neighbouring N has moved into the vacant site and left its own, which makes another defect. So a level between such a charge and another joins two different defects. With the passivant: In HSE06's charge +4, +3, +2 and +1 a neighbouring N has moved into the vacant site and left its own, which makes another defect. So a level between such a charge and another joins two different defects. With the passivant: In charge +4 and +3 the atoms ended in different forms in HSE06 and r²SCAN, so part of their difference is one of structure.", "TASK": -0.02}, {"member": "H", "note": "In HSE06 these two charges are never the lowest together. In HSE06's charge +3 the passivant has left the vacancy's neighbours, and bonds only to O250. The vacancy has itself moved or spread, so that charge's energies and levels include a rearrangement. In HSE06's charge +2 the passivant has left the vacancy's neighbours, and bonds only to O216. That charge's energies and levels are those of the open vacancy with the passivant beside it. In HSE06's charge +1 the passivant has left the vacancy's neighbours, and bonds only to N11. The stack's own N11 lies within 1.2 Å of the vacant site, so that charge's energies and levels aren't those of an open vacancy. In HSE06's charge 0 the passivant has left the vacancy's neighbours, and bonds only to N11. The stack's own N11 lies within 1.2 Å of the vacant site, so that charge's energies and levels aren't those of an open vacancy. This site's other passivants may count from the higher form, so their energies needn't compare with these. Bare: In HSE06's charge +2 the form given has rebonded, so that the defect left the site at which it was made, or spread into the glass. A level to a charge that stayed includes that rearrangement, which needn't be undone when the carrier returns. Bare: In HSE06's charge 0, −1 and −2 a neighbouring N has moved into the vacant site and left its own, which makes another defect. So a level between such a charge and another joins two different defects. With the passivant: In HSE06's charge +3 the form given has rebonded, so that the defect left the site at which it was made, or spread into the glass. A level to a charge that stayed includes that rearrangement, which needn't be undone when the carrier returns. With the passivant: In HSE06 these atoms have left their sites in the clean stack, by up to 2.8 Å: in charge +2, Al236; in charge +1 and 0, N11; in charge −1, H286. The energies and levels of such a charge include that rearrangement. With the passivant: In charge +2 the atoms ended in different forms in HSE06 and r²SCAN, so part of their difference is one of structure.", "HSE06": 3.67, "HISS": 4.34, "TASK": 3.6, "r²SCAN": 3.05}, {"member": "N", "note": "In HSE06's charge +5 the passivant has left the vacancy's neighbours, and bonds only to N11. The vacancy has itself moved or spread, so that charge's energies and levels include a rearrangement, which the bare defect's may lack. In HSE06's charge +4, +3 and +2 the passivated vacancy has moved or spread, by the test that the bare one has. Such a charge's energies and levels include that rearrangement. Bare: In r²SCAN charge +2 lies 0.95 eV lower, by its relaxation alone, once the defect has moved to a site nearby, which isn't counted here. Bare: In HSE06's charge 0, −1 and −2 a neighbouring N has moved into the vacant site and left its own, which makes another defect. So a level between such a charge and another joins two different defects. With the passivant: In HSE06 these atoms have left their sites in the clean stack, by up to 1.6 Å: in charge +5, O216; in charge +4, +3 and +2, N286 and O216. The energies and levels of such a charge include that rearrangement. With the passivant: In HSE06's charge +5, +4 and +3 the stack has rebonded well beyond the defect, and an atom over 5 Å away has moved by over 1 Å. Its energy and levels include that rearrangement. With the passivant: In HSE06's charge +5 and +4 two anions have bonded to each other as N₂: the added N and the nitride's own N11. So those energies and levels include taking an N out of the nitride, and neither is nitrite. ", "HSE06": 0.36, "HISS": 0.66, "TASK": -0.32, "r²SCAN": -0.45}]}, {"quantity": "the level +2/+1 with the passivant, in eV over the valence edge of GaN", "methods_and_checks": ["Plane-wave PAW DFT, with waves that fade out about a cutoff of 510 eV and end at 561, the one k-point (¼, ¼, ¼) and 0.01 eV of Gaussian smearing. The meta-GGA r²SCAN and the screened hybrid HSE06 each relaxed all the atoms, at a fixed lattice. The learned potential PET-MAD proposed the forms. Each defect is in its lowest held charge, and a group such as OH is whole unless a note says otherwise. A layer's band edges are calculated apart, in the same functional on a k-mesh, and lined up by the potential at its inner atoms. They are the bulk material's, and lack a thin layer's confinement, though a monolayer's are those of the lone sheet. A crystal's have r²SCAN's shift from spin–orbit coupling, which nothing else has, and a glass's lie in the tails of its bands. Against 10 measured activation energies of H₂'s reaction with dangling bonds and of the H's loss, with zero-point terms, HSE06 was 0.35 eV off on average (16% of their size). That missed our marks, but beat predicting no change between like cases. The others' mean misses were: HISS 0.36 eV (17%), r²SCAN 0.39 eV (18%). At the Si and Ge of a channel, its barriers counted from H₂ in the gas were on average 0.33 eV too low (21%), and its energies to free an H atom 0.48 eV too high (18%). Some of the measured barriers count from H₂ dissolved in the oxide, which could move that first error by 0.1 eV (6%) either way. Those are all in Si, SiGe, SiC or SiO₂, and no other material's, passivant's or step's energy was checked. r²SCAN's anharmonic X–H stretches were on average 2.6% from 12 measured ones, some of them on free surfaces. That failed our check, as it did no better between like cases than predicting no change. Against 10 measured levels of dangling bonds at Si and SiC under SiO₂, HSE06 was 0.58 eV off on average (28% of the gap). That failed our check, as it did no better between like cases than predicting no change. On Si its +1/0 levels were on average 0.31 eV too low (28%), and its 0/−1 levels 0.13 eV too high (12%). On SiC those of a C adatom over a second-layer C, which may not be the measured centre, were 2.01 eV too high (62%). On the hollow site, which was tried afterwards, its +1/0 level was 0.43 eV too low (13%), and its 0/−1 level 0.92 eV too high (28%). Against 46 measured levels of main-group defects in bulk crystals, placed in the middle of such stacks' channels, HSE06 gave a value for 43, and was 0.13 eV off on average (7% of the gap). That missed our marks, but beat predicting no change between like cases. Against 24 measured levels of transition metals placed likewise, HSE06 was 0.18 eV off on average (13% of the gap). That passed our check. Against 9 measured levels in insulators, which are less surely assigned, HSE06 gave a value for 7, and was 0.54 eV off on average (8% of the insulator's calculated gap), mostly too low. That missed our marks, but beat predicting no change between like cases. Against 36 measured valence offsets at insulators, HSE06 was 0.73 eV off on average (36% of their size), mostly too low. That missed our marks, but beat predicting no change between like cases. HSE06's isotropic hyperfine couplings were a median of 22% from 9 measured ones. That missed our marks, but beat predicting no change between like cases. For Al₂O₃ on GaN(0001), the HSE06 barrier for holes from GaN into amorphous Al₂O₃, at its (0001) face, is 0.65 eV (60%) under the median of 5 laboratories' measurements, which span 1.4 eV. For Al₂O₃ on GaN(0001), the HSE06 barrier for holes from GaN into amorphous Al₂O₃, at its (000-1) face, is 0.56 eV (28%) under one laboratory's measurement. For Al₂O₃ on GaN(0001), the HSE06 barrier for electrons from GaN into amorphous Al₂O₃, at its (0001) face, is 0.40 eV (18%) under one laboratory's measurement. On Al₂O₃ on GaN(0001): The disorder of so small a cell leaves a built-in field of about 0.9 V/nm in the film, in HSE06, which shifts its levels with depth. The Al₂O₃ has partly ordered, following the crystal, with its O in five planes, so it is no true glass, though its band edges are taken as the glass's."], "members": [{"member": "2 H", "note": "In HSE06 these two charges are never the lowest together. In HSE06's charge +4 the passivant has left the vacancy's neighbours, and bonds only to N11 and O237. The stack's own N11 lies within 1.2 Å of the vacant site, so that charge's energies and levels aren't those of an open vacancy. In HSE06's charge +3 the passivant has left the vacancy's neighbours, and bonds only to N11 and O237. The stack's own N11 lies within 1.2 Å of the vacant site, so that charge's energies and levels aren't those of an open vacancy. In HSE06's charge +2 the passivant has left the vacancy's neighbours, and bonds only to N11 and O185. The stack's own N11 lies within 1.2 Å of the vacant site, so that charge's energies and levels aren't those of an open vacancy. In HSE06's charge +1 the passivant has left the vacancy's neighbours, and bonds only to N11 and O185. The stack's own N11 lies within 1.2 Å of the vacant site, so that charge's energies and levels aren't those of an open vacancy. This site's other passivants may count from the higher form, so their energies needn't compare with these. Bare: In r²SCAN charge +2 lies 0.62 eV lower, by its relaxation alone, once the defect has moved to a site nearby, which isn't counted here. Bare: In HSE06's charge +2, 0, −1 and −2 a neighbouring N has moved into the vacant site and left its own, which makes another defect. So a level between such a charge and another joins two different defects. With the passivant: In HSE06's charge +4, +3, +2 and +1 a neighbouring N has moved into the vacant site and left its own, which makes another defect. So a level between such a charge and another joins two different defects. With the passivant: In charge +4 and +3 the atoms ended in different forms in HSE06 and r²SCAN, so part of their difference is one of structure."}, {"member": "H", "note": "In HSE06 these two charges are never the lowest together. In HSE06's charge +3 the passivant has left the vacancy's neighbours, and bonds only to O250. The vacancy has itself moved or spread, so that charge's energies and levels include a rearrangement. In HSE06's charge +2 the passivant has left the vacancy's neighbours, and bonds only to O216. That charge's energies and levels are those of the open vacancy with the passivant beside it. In HSE06's charge +1 the passivant has left the vacancy's neighbours, and bonds only to N11. The stack's own N11 lies within 1.2 Å of the vacant site, so that charge's energies and levels aren't those of an open vacancy. In HSE06's charge 0 the passivant has left the vacancy's neighbours, and bonds only to N11. The stack's own N11 lies within 1.2 Å of the vacant site, so that charge's energies and levels aren't those of an open vacancy. This site's other passivants may count from the higher form, so their energies needn't compare with these. Bare: In HSE06's charge +2 the form given has rebonded, so that the defect left the site at which it was made, or spread into the glass. A level to a charge that stayed includes that rearrangement, which needn't be undone when the carrier returns. Bare: In HSE06's charge 0, −1 and −2 a neighbouring N has moved into the vacant site and left its own, which makes another defect. So a level between such a charge and another joins two different defects. With the passivant: In HSE06's charge +3 the form given has rebonded, so that the defect left the site at which it was made, or spread into the glass. A level to a charge that stayed includes that rearrangement, which needn't be undone when the carrier returns. With the passivant: In HSE06 these atoms have left their sites in the clean stack, by up to 2.8 Å: in charge +2, Al236; in charge +1 and 0, N11; in charge −1, H286. The energies and levels of such a charge include that rearrangement. With the passivant: In charge +2 the atoms ended in different forms in HSE06 and r²SCAN, so part of their difference is one of structure.", "r²SCAN": -0.06}, {"member": "N", "note": "In HSE06 these two charges are never the lowest together. In HSE06's charge +5 the passivant has left the vacancy's neighbours, and bonds only to N11. The vacancy has itself moved or spread, so that charge's energies and levels include a rearrangement, which the bare defect's may lack. In HSE06's charge +4, +3 and +2 the passivated vacancy has moved or spread, by the test that the bare one has. Such a charge's energies and levels include that rearrangement. Bare: In r²SCAN charge +2 lies 0.95 eV lower, by its relaxation alone, once the defect has moved to a site nearby, which isn't counted here. Bare: In HSE06's charge 0, −1 and −2 a neighbouring N has moved into the vacant site and left its own, which makes another defect. So a level between such a charge and another joins two different defects. With the passivant: In HSE06 these atoms have left their sites in the clean stack, by up to 1.6 Å: in charge +5, O216; in charge +4, +3 and +2, N286 and O216. The energies and levels of such a charge include that rearrangement. With the passivant: In HSE06's charge +5, +4 and +3 the stack has rebonded well beyond the defect, and an atom over 5 Å away has moved by over 1 Å. Its energy and levels include that rearrangement. With the passivant: In HSE06's charge +5 and +4 two anions have bonded to each other as N₂: the added N and the nitride's own N11. So those energies and levels include taking an N out of the nitride, and neither is nitrite. ", "HSE06": 0.69, "HISS": 1.11, "TASK": -0.49, "r²SCAN": 0.0}]}, {"quantity": "the level +2/0 with the passivant, in eV over the valence edge of GaN", "methods_and_checks": ["Plane-wave PAW DFT, with waves that fade out about a cutoff of 510 eV and end at 561, the one k-point (¼, ¼, ¼) and 0.01 eV of Gaussian smearing. The meta-GGA r²SCAN and the screened hybrid HSE06 each relaxed all the atoms, at a fixed lattice. The learned potential PET-MAD proposed the forms. Each defect is in its lowest held charge, and a group such as OH is whole unless a note says otherwise. A layer's band edges are calculated apart, in the same functional on a k-mesh, and lined up by the potential at its inner atoms. They are the bulk material's, and lack a thin layer's confinement, though a monolayer's are those of the lone sheet. A crystal's have r²SCAN's shift from spin–orbit coupling, which nothing else has, and a glass's lie in the tails of its bands. Against 10 measured activation energies of H₂'s reaction with dangling bonds and of the H's loss, with zero-point terms, HSE06 was 0.35 eV off on average (16% of their size). That missed our marks, but beat predicting no change between like cases. The others' mean misses were: HISS 0.36 eV (17%), r²SCAN 0.39 eV (18%). At the Si and Ge of a channel, its barriers counted from H₂ in the gas were on average 0.33 eV too low (21%), and its energies to free an H atom 0.48 eV too high (18%). Some of the measured barriers count from H₂ dissolved in the oxide, which could move that first error by 0.1 eV (6%) either way. Those are all in Si, SiGe, SiC or SiO₂, and no other material's, passivant's or step's energy was checked. r²SCAN's anharmonic X–H stretches were on average 2.6% from 12 measured ones, some of them on free surfaces. That failed our check, as it did no better between like cases than predicting no change. Against 10 measured levels of dangling bonds at Si and SiC under SiO₂, HSE06 was 0.58 eV off on average (28% of the gap). That failed our check, as it did no better between like cases than predicting no change. On Si its +1/0 levels were on average 0.31 eV too low (28%), and its 0/−1 levels 0.13 eV too high (12%). On SiC those of a C adatom over a second-layer C, which may not be the measured centre, were 2.01 eV too high (62%). On the hollow site, which was tried afterwards, its +1/0 level was 0.43 eV too low (13%), and its 0/−1 level 0.92 eV too high (28%). Against 46 measured levels of main-group defects in bulk crystals, placed in the middle of such stacks' channels, HSE06 gave a value for 43, and was 0.13 eV off on average (7% of the gap). That missed our marks, but beat predicting no change between like cases. Against 24 measured levels of transition metals placed likewise, HSE06 was 0.18 eV off on average (13% of the gap). That passed our check. Against 9 measured levels in insulators, which are less surely assigned, HSE06 gave a value for 7, and was 0.54 eV off on average (8% of the insulator's calculated gap), mostly too low. That missed our marks, but beat predicting no change between like cases. Against 36 measured valence offsets at insulators, HSE06 was 0.73 eV off on average (36% of their size), mostly too low. That missed our marks, but beat predicting no change between like cases. HSE06's isotropic hyperfine couplings were a median of 22% from 9 measured ones. That missed our marks, but beat predicting no change between like cases. For Al₂O₃ on GaN(0001), the HSE06 barrier for holes from GaN into amorphous Al₂O₃, at its (0001) face, is 0.65 eV (60%) under the median of 5 laboratories' measurements, which span 1.4 eV. For Al₂O₃ on GaN(0001), the HSE06 barrier for holes from GaN into amorphous Al₂O₃, at its (000-1) face, is 0.56 eV (28%) under one laboratory's measurement. For Al₂O₃ on GaN(0001), the HSE06 barrier for electrons from GaN into amorphous Al₂O₃, at its (0001) face, is 0.40 eV (18%) under one laboratory's measurement. On Al₂O₃ on GaN(0001): The disorder of so small a cell leaves a built-in field of about 0.9 V/nm in the film, in HSE06, which shifts its levels with depth. The Al₂O₃ has partly ordered, following the crystal, with its O in five planes, so it is no true glass, though its band edges are taken as the glass's."], "members": [{"member": "2 H", "note": "In HSE06's charge +4 the passivant has left the vacancy's neighbours, and bonds only to N11 and O237. The stack's own N11 lies within 1.2 Å of the vacant site, so that charge's energies and levels aren't those of an open vacancy. In HSE06's charge +3 the passivant has left the vacancy's neighbours, and bonds only to N11 and O237. The stack's own N11 lies within 1.2 Å of the vacant site, so that charge's energies and levels aren't those of an open vacancy. In HSE06's charge +2 the passivant has left the vacancy's neighbours, and bonds only to N11 and O185. The stack's own N11 lies within 1.2 Å of the vacant site, so that charge's energies and levels aren't those of an open vacancy. In HSE06's charge +1 the passivant has left the vacancy's neighbours, and bonds only to N11 and O185. The stack's own N11 lies within 1.2 Å of the vacant site, so that charge's energies and levels aren't those of an open vacancy. This site's other passivants may count from the higher form, so their energies needn't compare with these. Bare: In r²SCAN charge +2 lies 0.62 eV lower, by its relaxation alone, once the defect has moved to a site nearby, which isn't counted here. Bare: In HSE06's charge +2, 0, −1 and −2 a neighbouring N has moved into the vacant site and left its own, which makes another defect. So a level between such a charge and another joins two different defects. With the passivant: In HSE06's charge +4, +3, +2 and +1 a neighbouring N has moved into the vacant site and left its own, which makes another defect. So a level between such a charge and another joins two different defects. With the passivant: In charge +4 and +3 the atoms ended in different forms in HSE06 and r²SCAN, so part of their difference is one of structure."}, {"member": "N", "note": "In HSE06's charge +5 the passivant has left the vacancy's neighbours, and bonds only to N11. The vacancy has itself moved or spread, so that charge's energies and levels include a rearrangement, which the bare defect's may lack. In HSE06's charge +4, +3 and +2 the passivated vacancy has moved or spread, by the test that the bare one has. Such a charge's energies and levels include that rearrangement. Bare: In r²SCAN charge +2 lies 0.95 eV lower, by its relaxation alone, once the defect has moved to a site nearby, which isn't counted here. Bare: In HSE06's charge 0, −1 and −2 a neighbouring N has moved into the vacant site and left its own, which makes another defect. So a level between such a charge and another joins two different defects. With the passivant: In HSE06 these atoms have left their sites in the clean stack, by up to 1.6 Å: in charge +5, O216; in charge +4, +3 and +2, N286 and O216. The energies and levels of such a charge include that rearrangement. With the passivant: In HSE06's charge +5, +4 and +3 the stack has rebonded well beyond the defect, and an atom over 5 Å away has moved by over 1 Å. Its energy and levels include that rearrangement. With the passivant: In HSE06's charge +5 and +4 two anions have bonded to each other as N₂: the added N and the nitride's own N11. So those energies and levels include taking an N out of the nitride, and neither is nitrite. ", "HSE06": 0.65, "HISS": 0.97, "TASK": -0.33, "r²SCAN": -0.07}]}, {"quantity": "the level +1/0 with the passivant, in eV over the valence edge of GaN", "methods_and_checks": ["Plane-wave PAW DFT, with waves that fade out about a cutoff of 510 eV and end at 561, the one k-point (¼, ¼, ¼) and 0.01 eV of Gaussian smearing. The meta-GGA r²SCAN and the screened hybrid HSE06 each relaxed all the atoms, at a fixed lattice. The learned potential PET-MAD proposed the forms. Each defect is in its lowest held charge, and a group such as OH is whole unless a note says otherwise. A layer's band edges are calculated apart, in the same functional on a k-mesh, and lined up by the potential at its inner atoms. They are the bulk material's, and lack a thin layer's confinement, though a monolayer's are those of the lone sheet. A crystal's have r²SCAN's shift from spin–orbit coupling, which nothing else has, and a glass's lie in the tails of its bands. Against 10 measured activation energies of H₂'s reaction with dangling bonds and of the H's loss, with zero-point terms, HSE06 was 0.35 eV off on average (16% of their size). That missed our marks, but beat predicting no change between like cases. The others' mean misses were: HISS 0.36 eV (17%), r²SCAN 0.39 eV (18%). At the Si and Ge of a channel, its barriers counted from H₂ in the gas were on average 0.33 eV too low (21%), and its energies to free an H atom 0.48 eV too high (18%). Some of the measured barriers count from H₂ dissolved in the oxide, which could move that first error by 0.1 eV (6%) either way. Those are all in Si, SiGe, SiC or SiO₂, and no other material's, passivant's or step's energy was checked. r²SCAN's anharmonic X–H stretches were on average 2.6% from 12 measured ones, some of them on free surfaces. That failed our check, as it did no better between like cases than predicting no change. Against 10 measured levels of dangling bonds at Si and SiC under SiO₂, HSE06 was 0.58 eV off on average (28% of the gap). That failed our check, as it did no better between like cases than predicting no change. On Si its +1/0 levels were on average 0.31 eV too low (28%), and its 0/−1 levels 0.13 eV too high (12%). On SiC those of a C adatom over a second-layer C, which may not be the measured centre, were 2.01 eV too high (62%). On the hollow site, which was tried afterwards, its +1/0 level was 0.43 eV too low (13%), and its 0/−1 level 0.92 eV too high (28%). Against 46 measured levels of main-group defects in bulk crystals, placed in the middle of such stacks' channels, HSE06 gave a value for 43, and was 0.13 eV off on average (7% of the gap). That missed our marks, but beat predicting no change between like cases. Against 24 measured levels of transition metals placed likewise, HSE06 was 0.18 eV off on average (13% of the gap). That passed our check. Against 9 measured levels in insulators, which are less surely assigned, HSE06 gave a value for 7, and was 0.54 eV off on average (8% of the insulator's calculated gap), mostly too low. That missed our marks, but beat predicting no change between like cases. Against 36 measured valence offsets at insulators, HSE06 was 0.73 eV off on average (36% of their size), mostly too low. That missed our marks, but beat predicting no change between like cases. HSE06's isotropic hyperfine couplings were a median of 22% from 9 measured ones. That missed our marks, but beat predicting no change between like cases. For Al₂O₃ on GaN(0001), the HSE06 barrier for holes from GaN into amorphous Al₂O₃, at its (0001) face, is 0.65 eV (60%) under the median of 5 laboratories' measurements, which span 1.4 eV. For Al₂O₃ on GaN(0001), the HSE06 barrier for holes from GaN into amorphous Al₂O₃, at its (000-1) face, is 0.56 eV (28%) under one laboratory's measurement. For Al₂O₃ on GaN(0001), the HSE06 barrier for electrons from GaN into amorphous Al₂O₃, at its (0001) face, is 0.40 eV (18%) under one laboratory's measurement. On Al₂O₃ on GaN(0001): The disorder of so small a cell leaves a built-in field of about 0.9 V/nm in the film, in HSE06, which shifts its levels with depth. The Al₂O₃ has partly ordered, following the crystal, with its O in five planes, so it is no true glass, though its band edges are taken as the glass's."], "members": [{"member": "2 H", "note": "In HSE06 these two charges are never the lowest together. In HSE06's charge +4 the passivant has left the vacancy's neighbours, and bonds only to N11 and O237. The stack's own N11 lies within 1.2 Å of the vacant site, so that charge's energies and levels aren't those of an open vacancy. In HSE06's charge +3 the passivant has left the vacancy's neighbours, and bonds only to N11 and O237. The stack's own N11 lies within 1.2 Å of the vacant site, so that charge's energies and levels aren't those of an open vacancy. In HSE06's charge +2 the passivant has left the vacancy's neighbours, and bonds only to N11 and O185. The stack's own N11 lies within 1.2 Å of the vacant site, so that charge's energies and levels aren't those of an open vacancy. In HSE06's charge +1 the passivant has left the vacancy's neighbours, and bonds only to N11 and O185. The stack's own N11 lies within 1.2 Å of the vacant site, so that charge's energies and levels aren't those of an open vacancy. This site's other passivants may count from the higher form, so their energies needn't compare with these. Bare: In r²SCAN charge +2 lies 0.62 eV lower, by its relaxation alone, once the defect has moved to a site nearby, which isn't counted here. Bare: In HSE06's charge +2, 0, −1 and −2 a neighbouring N has moved into the vacant site and left its own, which makes another defect. So a level between such a charge and another joins two different defects. With the passivant: In HSE06's charge +4, +3, +2 and +1 a neighbouring N has moved into the vacant site and left its own, which makes another defect. So a level between such a charge and another joins two different defects. With the passivant: In charge +4 and +3 the atoms ended in different forms in HSE06 and r²SCAN, so part of their difference is one of structure.", "TASK": 0.7, "r²SCAN": 1.0}, {"member": "H", "note": "In HSE06 these two charges are never the lowest together. In HSE06's charge +3 the passivant has left the vacancy's neighbours, and bonds only to O250. The vacancy has itself moved or spread, so that charge's energies and levels include a rearrangement. In HSE06's charge +2 the passivant has left the vacancy's neighbours, and bonds only to O216. That charge's energies and levels are those of the open vacancy with the passivant beside it. In HSE06's charge +1 the passivant has left the vacancy's neighbours, and bonds only to N11. The stack's own N11 lies within 1.2 Å of the vacant site, so that charge's energies and levels aren't those of an open vacancy. In HSE06's charge 0 the passivant has left the vacancy's neighbours, and bonds only to N11. The stack's own N11 lies within 1.2 Å of the vacant site, so that charge's energies and levels aren't those of an open vacancy. This site's other passivants may count from the higher form, so their energies needn't compare with these. Bare: In HSE06's charge +2 the form given has rebonded, so that the defect left the site at which it was made, or spread into the glass. A level to a charge that stayed includes that rearrangement, which needn't be undone when the carrier returns. Bare: In HSE06's charge 0, −1 and −2 a neighbouring N has moved into the vacant site and left its own, which makes another defect. So a level between such a charge and another joins two different defects. With the passivant: In HSE06's charge +3 the form given has rebonded, so that the defect left the site at which it was made, or spread into the glass. A level to a charge that stayed includes that rearrangement, which needn't be undone when the carrier returns. With the passivant: In HSE06 these atoms have left their sites in the clean stack, by up to 2.8 Å: in charge +2, Al236; in charge +1 and 0, N11; in charge −1, H286. The energies and levels of such a charge include that rearrangement. With the passivant: In charge +2 the atoms ended in different forms in HSE06 and r²SCAN, so part of their difference is one of structure.", "r²SCAN": 3.0}, {"member": "N", "note": "In HSE06 these two charges are never the lowest together. In HSE06's charge +5 the passivant has left the vacancy's neighbours, and bonds only to N11. The vacancy has itself moved or spread, so that charge's energies and levels include a rearrangement, which the bare defect's may lack. In HSE06's charge +4, +3 and +2 the passivated vacancy has moved or spread, by the test that the bare one has. Such a charge's energies and levels include that rearrangement. Bare: In r²SCAN charge +2 lies 0.95 eV lower, by its relaxation alone, once the defect has moved to a site nearby, which isn't counted here. Bare: In HSE06's charge 0, −1 and −2 a neighbouring N has moved into the vacant site and left its own, which makes another defect. So a level between such a charge and another joins two different defects. With the passivant: In HSE06 these atoms have left their sites in the clean stack, by up to 1.6 Å: in charge +5, O216; in charge +4, +3 and +2, N286 and O216. The energies and levels of such a charge include that rearrangement. With the passivant: In HSE06's charge +5, +4 and +3 the stack has rebonded well beyond the defect, and an atom over 5 Å away has moved by over 1 Å. Its energy and levels include that rearrangement. With the passivant: In HSE06's charge +5 and +4 two anions have bonded to each other as N₂: the added N and the nitride's own N11. So those energies and levels include taking an N out of the nitride, and neither is nitrite. ", "HSE06": 0.61, "HISS": 0.84, "TASK": -0.18, "r²SCAN": -0.15}]}, {"quantity": "the level 0/−1 with the passivant, in eV over the valence edge of GaN", "methods_and_checks": ["Plane-wave PAW DFT, with waves that fade out about a cutoff of 510 eV and end at 561, the one k-point (¼, ¼, ¼) and 0.01 eV of Gaussian smearing. The meta-GGA r²SCAN and the screened hybrid HSE06 each relaxed all the atoms, at a fixed lattice. The learned potential PET-MAD proposed the forms. Each defect is in its lowest held charge, and a group such as OH is whole unless a note says otherwise. A layer's band edges are calculated apart, in the same functional on a k-mesh, and lined up by the potential at its inner atoms. They are the bulk material's, and lack a thin layer's confinement, though a monolayer's are those of the lone sheet. A crystal's have r²SCAN's shift from spin–orbit coupling, which nothing else has, and a glass's lie in the tails of its bands. Against 10 measured activation energies of H₂'s reaction with dangling bonds and of the H's loss, with zero-point terms, HSE06 was 0.35 eV off on average (16% of their size). That missed our marks, but beat predicting no change between like cases. The others' mean misses were: HISS 0.36 eV (17%), r²SCAN 0.39 eV (18%). At the Si and Ge of a channel, its barriers counted from H₂ in the gas were on average 0.33 eV too low (21%), and its energies to free an H atom 0.48 eV too high (18%). Some of the measured barriers count from H₂ dissolved in the oxide, which could move that first error by 0.1 eV (6%) either way. Those are all in Si, SiGe, SiC or SiO₂, and no other material's, passivant's or step's energy was checked. r²SCAN's anharmonic X–H stretches were on average 2.6% from 12 measured ones, some of them on free surfaces. That failed our check, as it did no better between like cases than predicting no change. Against 10 measured levels of dangling bonds at Si and SiC under SiO₂, HSE06 was 0.58 eV off on average (28% of the gap). That failed our check, as it did no better between like cases than predicting no change. On Si its +1/0 levels were on average 0.31 eV too low (28%), and its 0/−1 levels 0.13 eV too high (12%). On SiC those of a C adatom over a second-layer C, which may not be the measured centre, were 2.01 eV too high (62%). On the hollow site, which was tried afterwards, its +1/0 level was 0.43 eV too low (13%), and its 0/−1 level 0.92 eV too high (28%). Against 46 measured levels of main-group defects in bulk crystals, placed in the middle of such stacks' channels, HSE06 gave a value for 43, and was 0.13 eV off on average (7% of the gap). That missed our marks, but beat predicting no change between like cases. Against 24 measured levels of transition metals placed likewise, HSE06 was 0.18 eV off on average (13% of the gap). That passed our check. Against 9 measured levels in insulators, which are less surely assigned, HSE06 gave a value for 7, and was 0.54 eV off on average (8% of the insulator's calculated gap), mostly too low. That missed our marks, but beat predicting no change between like cases. Against 36 measured valence offsets at insulators, HSE06 was 0.73 eV off on average (36% of their size), mostly too low. That missed our marks, but beat predicting no change between like cases. HSE06's isotropic hyperfine couplings were a median of 22% from 9 measured ones. That missed our marks, but beat predicting no change between like cases. For Al₂O₃ on GaN(0001), the HSE06 barrier for holes from GaN into amorphous Al₂O₃, at its (0001) face, is 0.65 eV (60%) under the median of 5 laboratories' measurements, which span 1.4 eV. For Al₂O₃ on GaN(0001), the HSE06 barrier for holes from GaN into amorphous Al₂O₃, at its (000-1) face, is 0.56 eV (28%) under one laboratory's measurement. For Al₂O₃ on GaN(0001), the HSE06 barrier for electrons from GaN into amorphous Al₂O₃, at its (0001) face, is 0.40 eV (18%) under one laboratory's measurement. On Al₂O₃ on GaN(0001): The disorder of so small a cell leaves a built-in field of about 0.9 V/nm in the film, in HSE06, which shifts its levels with depth. The Al₂O₃ has partly ordered, following the crystal, with its O in five planes, so it is no true glass, though its band edges are taken as the glass's."], "members": [{"member": "H", "note": "In HSE06 these two charges are never the lowest together. In HSE06's charge +3 the passivant has left the vacancy's neighbours, and bonds only to O250. The vacancy has itself moved or spread, so that charge's energies and levels include a rearrangement. In HSE06's charge +2 the passivant has left the vacancy's neighbours, and bonds only to O216. That charge's energies and levels are those of the open vacancy with the passivant beside it. In HSE06's charge +1 the passivant has left the vacancy's neighbours, and bonds only to N11. The stack's own N11 lies within 1.2 Å of the vacant site, so that charge's energies and levels aren't those of an open vacancy. In HSE06's charge 0 the passivant has left the vacancy's neighbours, and bonds only to N11. The stack's own N11 lies within 1.2 Å of the vacant site, so that charge's energies and levels aren't those of an open vacancy. This site's other passivants may count from the higher form, so their energies needn't compare with these. Bare: In HSE06's charge +2 the form given has rebonded, so that the defect left the site at which it was made, or spread into the glass. A level to a charge that stayed includes that rearrangement, which needn't be undone when the carrier returns. Bare: In HSE06's charge 0, −1 and −2 a neighbouring N has moved into the vacant site and left its own, which makes another defect. So a level between such a charge and another joins two different defects. With the passivant: In HSE06's charge +3 the form given has rebonded, so that the defect left the site at which it was made, or spread into the glass. A level to a charge that stayed includes that rearrangement, which needn't be undone when the carrier returns. With the passivant: In HSE06 these atoms have left their sites in the clean stack, by up to 2.8 Å: in charge +2, Al236; in charge +1 and 0, N11; in charge −1, H286. The energies and levels of such a charge include that rearrangement. With the passivant: In charge +2 the atoms ended in different forms in HSE06 and r²SCAN, so part of their difference is one of structure."}, {"member": "N", "note": "In HSE06's charge +5 the passivant has left the vacancy's neighbours, and bonds only to N11. The vacancy has itself moved or spread, so that charge's energies and levels include a rearrangement, which the bare defect's may lack. In HSE06's charge +4, +3 and +2 the passivated vacancy has moved or spread, by the test that the bare one has. Such a charge's energies and levels include that rearrangement. Bare: In r²SCAN charge +2 lies 0.95 eV lower, by its relaxation alone, once the defect has moved to a site nearby, which isn't counted here. Bare: In HSE06's charge 0, −1 and −2 a neighbouring N has moved into the vacant site and left its own, which makes another defect. So a level between such a charge and another joins two different defects. With the passivant: In HSE06 these atoms have left their sites in the clean stack, by up to 1.6 Å: in charge +5, O216; in charge +4, +3 and +2, N286 and O216. The energies and levels of such a charge include that rearrangement. With the passivant: In HSE06's charge +5, +4 and +3 the stack has rebonded well beyond the defect, and an atom over 5 Å away has moved by over 1 Å. Its energy and levels include that rearrangement. With the passivant: In HSE06's charge +5 and +4 two anions have bonded to each other as N₂: the added N and the nitride's own N11. So those energies and levels include taking an N out of the nitride, and neither is nitrite. ", "HSE06": 1.93, "HISS": 2.34, "TASK": 1.36, "r²SCAN": 1.42}]}]}